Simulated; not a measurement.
{"formula": "C2H7GdO8S", "space_group": "P-1", "property": "phonon spectrum", "method": {"name": "harmonic phonons by finite displacements in r²SCAN+rVV10", "program": "The DFT code for the forces and phonopy 4.13 for the interpolation, with our own scripts for the force constants and sums", "known_error": "In our tests of r²SCAN on magnetic insulators, mostly with a U, the highest optical frequency at Γ, without any longitudinal shift, was typically 1% from the measured one and at worst 35% (17 crystals), and the entropy, which lacks the spins' part, up to 22% too low (4)."}, "notes": ["The force constants are from frozen waves at 8 distinct wavevectors, on a superlattice that is at least 13 Å across.", "The LO–TO splitting is from Born charges and ε∞ found by perturbation theory with PBEsol, on the crystal as relaxed in PBEsol, so the longitudinal modes and the highest frequency are less sure than the rest.", "The optical frequencies at Γ are without the shift of the longitudinal modes.", "The sums over the modes are given whether or not the crystal survives to each temperature, and leave out anharmonicity, thermal expansion and the spins' part.", "An instability between the calculated wavevectors could be missed, as could a weak one to a uniform strain.", "The Debye temperature is that of a Debye spectrum with the same mean frequency, and can lie far from the usual one, which rests on the sound waves.", "The dispersion's lines are in the reciprocal axes of the conventional cell, and run from Γ up to the wave that doubles the primitive cell. A point with * is interpolated, which is least sure for the lowest branches, and can make a real mode imaginary. At ζ = 0 the longitudinal modes have their shift for that direction. Only the lowest and the highest modes are listed, and … stands for the rest.", "Wavevectors q are in the reciprocal axes of the conventional cell.", "The remaining notes are on the crystal's structure and ground state.", "The gap in r²SCAN+rVV10 is typically 20 to 30% too narrow, by our tests.", "r²SCAN+rVV10 can choose the wrong magnetic order, or give one to a crystal that really has none."], "caution": "The crystal's structure or ground state is in some doubt; see the notes after the results.", "structure": {"cell": {"a": 6.693, "b": 6.812, "c": 8.557, "alpha": 111.68, "beta": 89.84, "gamma": 107.18}, "sites": [["Gd", "2i", 0.1185, 0.3524, 0.1323], ["H", "2i", 0.0724, 0.9794, 0.7109], ["H", "2i", 0.1155, 0.2038, 0.4268], ["H", "2i", 0.1759, 0.6812, 0.5069], ["H", "2i", 0.4036, 0.6842, 0.4486], ["H", "2i", 0.485, 0.1864, 0.2804], ["H", "2i", 0.4139, 1.0285, 0.8381], ["H", "2i", 0.4531, 0.9486, 0.3354], ["C", "2i", 0.2614, 0.8852, 0.1147], ["C", "2i", 0.4574, 0.0085, 0.2336], ["O", "2i", 0.0032, 0.1811, 0.3411], ["O", "2i", 0.1624, 0.5278, 0.7368], ["O", "2i", 0.1722, 0.6804, 0.0809], ["O", "2i", 0.1811, 0.9801, 0.0401], ["O", "2i", 0.21, 0.2594, 0.8457], ["O", "2i", 0.2524, 0.6254, 0.4119], ["O", "2i", 0.3166, 0.2498, 0.5743], ["O", "2i", 0.4885, 0.4487, 0.1681], ["S", "2i", 0.3005, 0.3986, 0.7473]], "relaxed_in": "r²SCAN+rVV10", "starting_structure": "a measured one from the Crystallography Open Database"}, "values": {"has_imaginary_modes": false, "highest_frequency_cm-1": 3605, "optical_frequencies_at_gamma_cm-1": [82, 88, 97, 108, 115, 124, 127, 138, 140, 141, 143, 147, 151, 159, 161, 165, 171, 173, 176, 181, 187, 193, 197, 210, 222, 226, 235, 236, 238, 246, 250, 255, 261, 262, 264, 270, 277, 293, 307, 343, 350, 447, 448, 461, 464, 482, 505, 507, 514, 584, 590, 594, 596, 608, 610, 619, 620, 636, 644, 660, 676, 690, 695, 725, 758, 823, 828, 887, 887, 982, 990, 1003, 1004, 1047, 1053, 1056, 1056, 1079, 1096, 1117, 1128, 1132, 1132, 1369, 1370, 1412, 1429, 1445, 1453, 1501, 1503, 1529, 1555, 1625, 1634, 1635, 1642, 3060, 3062, 3141, 3142, 3201, 3201, 3277, 3284, 3414, 3418, 3493, 3506, 3572, 3577], "highest_longitudinal_frequency_at_gamma_cm-1": 3605, "frequencies_at_zone_boundary_cm-1": {"q = (0, 0, 1/2)": [31, 46, 67, 71, 77, 109, 111, 116, 121, 129, 129, 132, 143, 145, 152, 156, 158, 163, 163, 168, 174, 178, 178, 187, 198, 214, 221, 221, 225, 232, 239, 242, 246, 247, 253, 259, 262, 265, 271, 283, 293, 308, 344, 355, 444, 451, 462, 462, 493, 493, 512, 514, 585, 588, 596, 601, 606, 614, 621, 622, 640, 644, 661, 676, 690, 698, 725, 758, 827, 829, 888, 888, 982, 990, 1003, 1004, 1050, 1052, 1056, 1057, 1080, 1108, 1122, 1128, 1133, 1162, 1366, 1373, 1413, 1430, 1447, 1452, 1505, 1505, 1528, 1555, 1626, 1634, 1638, 1642, 3061, 3062, 3141, 3142, 3201, 3201, 3277, 3298, 3416, 3428, 3493, 3506, 3572, 3588], "q = (0, 1/2, 0)": [49, 62, 71, 82, 95, 100, 109, 115, 123, 124, 127, 138, 138, 142, 153, 153, 160, 161, 163, 166, 168, 176, 181, 183, 196, 202, 211, 220, 226, 237, 239, 246, 247, 251, 256, 257, 262, 279, 282, 288, 299, 303, 344, 350, 445, 454, 463, 464, 493, 501, 517, 525, 583, 584, 595, 600, 609, 613, 621, 622, 636, 650, 666, 670, 694, 694, 725, 759, 824, 826, 887, 890, 986, 988, 1003, 1005, 1048, 1052, 1057, 1058, 1084, 1098, 1120, 1124, 1131, 1161, 1369, 1370, 1420, 1429, 1444, 1452, 1499, 1504, 1561, 1568, 1627, 1633, 1636, 1643, 3060, 3062, 3141, 3142, 3201, 3201, 3279, 3282, 3412, 3440, 3496, 3503, 3573, 3577], "q = (1/2, 0, 0)": [57, 64, 84, 92, 96, 102, 105, 115, 118, 119, 121, 128, 136, 140, 148, 152, 162, 162, 174, 174, 177, 184, 191, 200, 203, 206, 213, 221, 227, 228, 235, 238, 240, 246, 262, 262, 265, 266, 269, 274, 301, 302, 344, 348, 444, 450, 464, 464, 487, 494, 513, 521, 589, 590, 599, 599, 605, 610, 619, 621, 638, 653, 663, 665, 692, 695, 741, 760, 824, 830, 892, 896, 983, 990, 1004, 1006, 1050, 1053, 1057, 1057, 1079, 1084, 1122, 1124, 1152, 1173, 1371, 1371, 1419, 1424, 1443, 1459, 1494, 1515, 1529, 1558, 1628, 1629, 1635, 1643, 3060, 3063, 3141, 3142, 3201, 3201, 3283, 3291, 3414, 3424, 3500, 3503, 3581, 3582], "q = (0, 1/2, 1/2)": [58, 59, 64, 73, 98, 103, 110, 112, 118, 129, 134, 142, 143, 144, 145, 150, 158, 158, 165, 166, 174, 181, 183, 188, 194, 205, 210, 221, 224, 228, 235, 238, 252, 253, 259, 263, 267, 276, 278, 285, 295, 306, 344, 353, 448, 450, 462, 465, 492, 501, 514, 533, 586, 587, 594, 596, 610, 610, 619, 623, 636, 653, 665, 670, 692, 693, 726, 759, 824, 825, 887, 891, 986, 988, 1003, 1005, 1049, 1051, 1056, 1058, 1073, 1113, 1121, 1129, 1139, 1145, 1367, 1372, 1420, 1431, 1445, 1452, 1500, 1503, 1562, 1565, 1629, 1632, 1635, 1643, 3061, 3062, 3141, 3142, 3201, 3201, 3281, 3284, 3416, 3426, 3496, 3502, 3573, 3579], "q = (1/2, 0, 1/2)": [63, 72, 80, 80, 84, 100, 102, 112, 116, 124, 125, 134, 141, 142, 145, 157, 162, 166, 173, 174, 179, 183, 186, 192, 211, 212, 218, 220, 222, 230, 240, 241, 245, 245, 255, 257, 262, 264, 268, 273, 295, 302, 347, 348, 445, 450, 458, 467, 486, 505, 512, 516, 581, 596, 597, 605, 606, 607, 619, 620, 638, 652, 662, 667, 692, 693, 737, 760, 827, 827, 891, 898, 983, 990, 1004, 1005, 1049, 1053, 1058, 1059, 1074, 1092, 1115, 1124, 1156, 1176, 1367, 1375, 1418, 1424, 1445, 1455, 1497, 1512, 1527, 1558, 1627, 1629, 1636, 1643, 3061, 3062, 3142, 3142, 3201, 3201, 3282, 3290, 3418, 3419, 3501, 3504, 3579, 3580], "q = (1/2, 1/2, 0)": [66, 68, 79, 79, 89, 104, 111, 117, 120, 127, 130, 135, 138, 143, 148, 152, 157, 161, 169, 170, 181, 186, 192, 198, 202, 203, 210, 220, 228, 230, 230, 236, 245, 254, 255, 262, 266, 272, 279, 279, 294, 307, 346, 349, 448, 449, 460, 465, 494, 499, 515, 525, 586, 591, 597, 603, 607, 608, 619, 621, 650, 653, 655, 664, 691, 693, 733, 765, 826, 827, 892, 896, 985, 987, 1004, 1005, 1050, 1054, 1056, 1057, 1077, 1093, 1123, 1124, 1149, 1154, 1370, 1370, 1423, 1424, 1443, 1453, 1496, 1503, 1562, 1562, 1626, 1629, 1636, 1644, 3060, 3062, 3141, 3142, 3201, 3201, 3281, 3290, 3413, 3422, 3500, 3502, 3577, 3581], "q = (1/2, 1/2, 1/2)": [70, 70, 83, 91, 98, 98, 108, 117, 121, 125, 128, 129, 140, 144, 149, 153, 160, 162, 165, 173, 182, 189, 191, 197, 205, 206, 206, 220, 220, 228, 235, 240, 249, 251, 254, 256, 263, 273, 280, 286, 299, 299, 345, 348, 445, 450, 459, 468, 491, 500, 516, 526, 590, 590, 596, 600, 607, 610, 619, 621, 646, 653, 654, 666, 691, 694, 733, 765, 825, 827, 891, 896, 985, 986, 1004, 1006, 1050, 1052, 1056, 1058, 1078, 1091, 1123, 1125, 1143, 1158, 1367, 1373, 1422, 1424, 1443, 1451, 1497, 1504, 1560, 1564, 1626, 1629, 1634, 1644, 3061, 3062, 3141, 3142, 3201, 3201, 3280, 3294, 3414, 3421, 3499, 3504, 3577, 3579]}, "dispersion_cm-1": {"(ζ, 0, 0)": {"ζ = 0": [0, 0, 0, 82, 88, 97, 108, 115, 124, 127, 138, 140, 143, 143, 147, 154, 159, "…", 3429, 3493, 3510, 3572, 3591], "ζ = 1/4*": [36, 38, 69, 88, 96, 100, 112, 113, 120, 121, 128, 130, 137, 144, 148, "…", 3427, 3495, 3508, 3575, 3588], "ζ = 1/2": [57, 64, 84, 92, 96, 102, 105, 115, 118, 119, 121, 128, 136, 140, 148, "…", 3424, 3500, 3503, 3581, 3582]}, "(0, ζ, 0)": {"ζ = 0": [0, 0, 0, 82, 88, 97, 108, 115, 127, 127, 140, 140, 143, 143, 147, 155, 159, "…", 3446, 3493, 3506, 3572, 3578], "ζ = 1/4*": [29, 38, 68, 83, 88, 99, 109, 113, 122, 127, 130, 139, 140, 146, 152, "…", 3443, 3494, 3505, 3573, 3578], "ζ = 1/2": [49, 61, 71, 82, 95, 100, 109, 115, 123, 124, 127, 138, 139, 142, 153, "…", 3440, 3496, 3503, 3573, 3577]}, "(0, 0, ζ)": {"ζ = 0": [0, 0, 0, 82, 88, 97, 108, 115, 124, 127, 139, 140, 142, 143, 147, 153, 159, "…", 3430, 3493, 3507, 3572, 3591], "ζ = 1/4*": [20, 30, 45, 77, 84, 101, 112, 115, 122, 129, 133, 137, 142, 148, 151, "…", 3429, 3493, 3506, 3572, 3590], "ζ = 1/2": [31, 46, 67, 71, 77, 109, 111, 116, 121, 129, 129, 132, 143, 145, 152, "…", 3428, 3493, 3506, 3572, 3588]}}, "density_of_states": {"bin_width_cm-1": 200, "percent_of_modes": [22, 17, 10, 11, 5, 11, 2, 7, 4, 0, 0, 0, 0, 0, 0, 4, 4, 5, 0]}, "mean_frequency_cm-1": 951, "mean_frequency_by_element_cm-1": {"Gd": 132, "H": 1661, "C": 872, "O": 485, "S": 686}, "debye_temperature_of_the_mean_frequency_K": 1824, "widest_gap_cm-1": 1416, "branch_groups": [{"branches": 42, "range_cm-1": [0, 309], "kinetic_energy_percent": {"O": 62, "Gd": 14}}, {"branches": 2, "range_cm-1": [343, 355], "kinetic_energy_percent": {"O": 84}}, {"branches": 4, "range_cm-1": [444, 469], "kinetic_energy_percent": {"O": 95}}, {"branches": 4, "range_cm-1": [482, 534], "kinetic_energy_percent": {"H": 56, "O": 32, "C": 11}}, {"branches": 8, "range_cm-1": [581, 627], "kinetic_energy_percent": {"O": 53, "H": 21, "S": 15, "C": 11}}, {"branches": 4, "range_cm-1": [636, 676], "kinetic_energy_percent": {"H": 75, "O": 20}}, {"branches": 2, "range_cm-1": [690, 699], "kinetic_energy_percent": {"O": 53, "C": 35, "H": 12}}, {"branches": 1, "range_cm-1": [725, 744], "kinetic_energy_percent": {"H": 86, "O": 13}}, {"branches": 1, "range_cm-1": [758, 765], "kinetic_energy_percent": {"H": 90}}, {"branches": 2, "range_cm-1": [822, 833], "kinetic_energy_percent": {"H": 91}}, {"branches": 2, "range_cm-1": [887, 898], "kinetic_energy_percent": {"H": 95}}, {"branches": 2, "range_cm-1": [982, 990], "kinetic_energy_percent": {"O": 58, "C": 31, "H": 11}}, {"branches": 2, "range_cm-1": [1003, 1006], "kinetic_energy_percent": {"O": 97}}, {"branches": 4, "range_cm-1": [1047, 1059], "kinetic_energy_percent": {"H": 53, "C": 34, "O": 11}}, {"branches": 6, "range_cm-1": [1073, 1182], "kinetic_energy_percent": {"O": 54, "S": 42}}, {"branches": 2, "range_cm-1": [1366, 1375], "kinetic_energy_percent": {"H": 80, "C": 17}}, {"branches": 2, "range_cm-1": [1412, 1431], "kinetic_energy_percent": {"H": 76, "C": 16}}, {"branches": 2, "range_cm-1": [1443, 1459], "kinetic_energy_percent": {"H": 71, "C": 20}}, {"branches": 2, "range_cm-1": [1494, 1517], "kinetic_energy_percent": {"C": 46, "H": 39, "O": 15}}, {"branches": 2, "range_cm-1": [1527, 1569], "kinetic_energy_percent": {"C": 64, "O": 24, "H": 11}}, {"branches": 4, "range_cm-1": [1625, 1644], "kinetic_energy_percent": {"H": 92}}, {"branches": 2, "range_cm-1": [3060, 3063], "kinetic_energy_percent": {"H": 97}}, {"branches": 2, "range_cm-1": [3141, 3142], "kinetic_energy_percent": {"H": 92}}, {"branches": 2, "range_cm-1": [3201, 3201], "kinetic_energy_percent": {"H": 91}}, {"branches": 2, "range_cm-1": [3277, 3314], "kinetic_energy_percent": {"H": 94}}, {"branches": 2, "range_cm-1": [3412, 3452], "kinetic_energy_percent": {"H": 94}}, {"branches": 2, "range_cm-1": [3493, 3512], "kinetic_energy_percent": {"H": 96}}, {"branches": 2, "range_cm-1": [3572, 3605], "kinetic_energy_percent": {"H": 92}}], "zero_point_energy_meV_per_atom": 176.8, "vibrational_free_energy_meV_per_atom": {"50 K": 177, "100 K": 176, "200 K": 169, "298 K": 158, "600 K": 99, "1000 K": -22}, "vibrational_entropy_J_per_K_mol_atoms": {"50 K": 0.9, "100 K": 3.6, "200 K": 8.8, "298 K": 13.3, "600 K": 23.8, "1000 K": 33.6}, "isochoric_heat_capacity_J_per_K_mol_atoms": {"50 K": 2.1, "100 K": 5.6, "200 K": 9.8, "298 K": 12.5, "600 K": 17.5, "1000 K": 20.5}, "isochoric_specific_heat_at_298_K_J_per_g_K": 0.684, "mean_on_site_force_constant_N_per_m": {"Gd": 220, "H": 247, "C": 871, "O": 427, "S": 1231}, "rms_displacement_along_one_axis_at_298_K_Å": {"Gd": 0.081, "H": 0.224, "C": 0.11, "O": 0.115, "S": 0.087}, "rms_displacement_along_one_axis_at_0_K_Å": {"Gd": 0.033, "H": 0.153, "C": 0.063, "O": 0.064, "S": 0.042}, "rms_displacement_by_axis_at_298_K_Å": {"Gd": {"a": 0.078, "b": 0.079, "c": 0.085}, "H": {"a": 0.22, "b": 0.252, "c": 0.223}, "C": {"a": 0.105, "b": 0.107, "c": 0.118}, "O": {"a": 0.11, "b": 0.119, "c": 0.116}, "S": {"a": 0.074, "b": 0.094, "c": 0.089}}}, "ground_state": {"method": "r²SCAN+rVV10", "program": "dft", "energy_above_hull_meV_per_atom": 31, "magnetic_order": "ferromagnetic", "kind_of_order_is_decided_in_this_method": false}, "notes_on_the_results": {"notes": ["The zone's boundary is listed only where a wave doubles the cell. The softest mode there has 48% of its kinetic energy on Gd and 32% on O, and moves the atoms mostly along b. H moves furthest.", "The forces are those of its calculated ferromagnetic order at 0 K.", "The remaining notes are on the crystal's structure and ground state.", "The magnetic order is undecided, since the lowest states are too close to rank with confidence."]}, "run_times": {"this_property": ["r²SCAN+rVV10 single point, 523 runs (spin-polarised): from 18 s (38 atoms, 48 k-points) to 66 s (76 atoms, 24 k-points) on 16 vCPUs (AMD EPYC), summing to 6.1 h.", "PBEsol single point (38 atoms, 36 k-points, spin-polarised): 10 s on 16 vCPUs (AMD EPYC).", "PBEsol relaxation, 2 runs (38 atoms, spin-polarised): 29 s (36 k-points, 12 steps) and 31 s (120 k-points, 2 steps) on 16 vCPUs (AMD EPYC).", "PBEsol single point with band energies, 2 runs (38 atoms, 120 k-points, spin-polarised): 43 s (bands at 148 k-points) and 44 s (bands at 74 k-points) on 16 vCPUs (AMD EPYC).", "PBEsol DFPT permittivity and Born charges with their ground state (38 atoms, 36 k-points, further k-points of its own for the field's response, spin-polarised): 66 s on 16 vCPUs (AMD EPYC).", "phonopy, phonon spectrum and thermal properties from given force constants (38 atoms): 25 s on 4 vCPUs (AMD EPYC).", "phonopy, phonon density of states from given force constants (38 atoms): 10 s on 4 vCPUs (AMD EPYC).", "phonopy, phonon dispersion from given force constants (38 atoms): 2 s on 4 vCPUs (AMD EPYC).", "Together these used 99 vCPU-hours."]}}